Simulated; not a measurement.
{"formula": "La3Ag2Zn2Si4", "space_group": "Immm", "property": "orbital make-up of the electronic states", "method": {"name": "r²SCAN, with Löwdin's projections of the states", "program": "our DFT code", "known_error": "In our tests on 61 crystals, our DFT code and VASP agreed within 0.05 eV on a centre and 1 point on a share nine times in ten, but another choice of orbitals often changes a share by 10 to 60% of itself, and typically moves a centre by 0.1 eV, or by 0.3 for an early metal's d and 0.7 for a metal's p."}, "notes": ["Our DFT code projects the states on free atoms' orbitals, made orthogonal by Löwdin's method, and our own script averages over energy, so counts and shares are approximate.", "A shell's centre is the mean energy of the middle 80% of its filled states, over all its element's atoms, and its marks are the means around their 10% and 90% points. Its count includes its share of the bonds, so a formally empty shell has one too.", "In our tests against measurement (in arXiv:1505.05245 and arXiv:2007.11150), r²SCAN put the d states of Zn and Cd 1.6 to 3.2 eV too high.", "Energies are from the Fermi level, and states are counted down to −12 eV, or −17 for La 5d, Zn 3d and Si 3p. A shell may have gaps between its marks, so its centre is a mean and needn't be a level. Weight in a distant band can pull a mark far out, and the centre too.", "Densities of states are of both spins, and are converged to about 5%, except beside narrow peaks and in dips. Those at the Fermi level are averaged over about 0.1 eV, so beside a steep edge they take in its tail.", "The rest of the states lies in shells that aren't named, such as most elements' outer s, or in no orbital, as between the atoms. Most metals' empty p shells aren't projected on, so their neighbours' counts and shares take in part of that weight.", "The d shell of La is wide enough to take in part of the neighbours' states, so its weight in the filled states and at the Fermi level can be too high.", "The f shell of La is empty in the free atom, so its count is mixed in from other states, and its weight in the filled states and at the Fermi level depends much on the projection."], "structure": {"cell": {"a": 4.259, "b": 4.366, "c": 25.108}, "sites": [["La", "2a", 0, 0, 0], ["La", "4j", 0.5, 0, 0.1463], ["Ag", "4i", 0, 0, 0.2502], ["Zn", "4j", 0.5, 0, 0.4056], ["Si", "4i", 0, 0, 0.4527], ["Si", "4j", 0.5, 0, 0.3104]], "relaxed_in": "r²SCAN", "starting_structure": "a calculated one, made by putting other elements into a structure from the Materials Project or the Crystallography Open Database and relaxing it with the learned potential PET-OMat"}, "values": {"filled_shells": {"La 5d": {"electrons_per_atom": 2.4, "centre_eV": -2.2, "lower_mark_eV": -7.2, "upper_mark_eV": -0.3}, "La 4f": {"electrons_per_atom": 0.1, "centre_eV": -1.84, "lower_mark_eV": -5.8, "upper_mark_eV": -0.2}, "Ag 4d": {"electrons_per_atom": 9.7, "centre_eV": -5.28, "lower_mark_eV": -6.2, "upper_mark_eV": -4.0}, "Zn 3d": {"electrons_per_atom": 9.9, "centre_eV": -7.6, "lower_mark_eV": -8.0, "upper_mark_eV": -7.3}, "Si 3p": {"electrons_per_atom": 3.3, "centre_eV": -2.66, "lower_mark_eV": -6.2, "upper_mark_eV": -0.8}}, "states_at_the_fermi_level_per_eV_per_atom": 0.48, "mean_states_per_eV_per_atom_in_ranges_from_the_fermi_level": {"−1.5 to 0 eV": 0.55, "−0.3 to 0 eV": 0.41, "0 to 0.3 eV": 0.37, "0 to 1.5 eV": 0.36}, "shares_at_the_fermi_level_percent": {"La 5d": 56, "Si 3p": 20, "La 4f": 5, "Ag 4d": 3, "Zn 3d": 1, "the rest": 16}, "states_at_the_fermi_level_per_eV_per_atom_of_its_element": {"La 5d": 0.98, "La 4f": 0.083, "Ag 4d": 0.08, "Zn 3d": 0.02, "Si 3p": 0.26}}, "ground_state": {"method": "r²SCAN", "program": "our DFT code", "energy_above_hull_meV_per_atom": 19, "magnetic_order": "none"}, "notes_on_the_results": {"notes": ["Within 1.5 eV of the Fermi level the density of states, per eV and atom and averaged over about 0.1 eV, is highest (0.82) at the upper end of that range. Within 1.5 eV of the Fermi level it is lowest (0.20) at +0.90 eV."]}, "run_times": {"this_property": ["Our DFT code, r²SCAN single point with density of states, 2 runs (11 atoms, 16×16×16 k-mesh for the density of states, spin-polarised): 2.6 min (9×9×9 k-mesh) and 4.1 min (13×13×13 k-mesh) on 16 vCPUs (AMD EPYC)."]}}